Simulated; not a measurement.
{"formula": "Pb5O4(SO4)", "space_group": "P2_1/c", "property": "point defect", "of": {"defect": "Ce on Pb's site", "site": ["Pb", "4e", 0.1226, 0.5901, 0.8925]}, "method": {"name": "r²SCAN supercell at one k-point, searched from several starting structures in PBEsol, corrected for its size, and set against HSE06's band edges", "program": "VASP 6.6.1, with our DFT code for the band edges and the permittivity, and pydefect 0.10.1 for the correction", "known_error": "Levels of a 4f shell weren't checked against measurement, but in r²SCAN Eu's lay 1.1 and 2.9 eV nearer the valence band, in two crystals, than an empirical model of spectra puts them; formation energies were 0.5 eV off for Schottky and Frenkel pairs, nearly all in halides, and a like calculation of neutral oxygen vacancies was 0.8 eV off."}, "notes": ["The band edges are HSE06's, by our DFT code, 3.4 eV apart. Aligned by the mean electrostatic potential, HSE06's valence-band top lies 0.39 eV below r²SCAN's, and its conduction-band bottom 0.16 eV above r²SCAN's, whose gap is 2.89 eV with the supercell's settings. These values leave out spin–orbit coupling, which narrows the ground state's gap by 0.13 eV. Unless it is said below, a deep level stays put while those edges move, so its depth changes by that edge's shift.", "Each charge's spin was chosen at a k-point that splits degenerate levels, and in PBEsol unless another came close there, so a higher one may be the true one. Only the nearest neighbours are listed, so longer bonds may be left out.", "The remaining notes are on the crystal's structure and ground state.", "The gap in r²SCAN is typically 20 to 30% too narrow, by our tests.", "With spin–orbit coupling a gap in r²SCAN is usually too narrow, so it needn't be nearer the real one than the gap without."], "caution": "Some of these results are doubtful; see the notes after them.", "values": {"stable_charges": null, "transition_levels": null, "formation_energy_with_fermi_level_at_valence_band_top_eV": null, "formation_energy_with_fermi_level_in_mid_gap_eV": null}, "structure": {"cell": {"a": 7.324, "b": 11.988, "c": 11.62, "beta": 91.23}, "sites": [["Pb", "4e", 0.1039, 0.2382, 0.3824], ["Pb", "4e", 0.1226, 0.5901, 0.8925], ["Pb", "4e", 0.1363, 0.5856, 0.3804], ["Pb", "4e", 0.3764, 0.7484, 0.6184], ["Pb", "4e", 0.3772, 0.0618, 0.6156], ["S", "4e", 0.3579, 0.0988, 0.1527], ["O", "4e", 0.1331, 0.7325, 0.4929], ["O", "4e", 0.1319, 0.0841, 0.4902], ["O", "4e", 0.1422, 0.668, 0.2107], ["O", "4e", 0.2025, 0.1757, 0.1259], ["O", "4e", 0.3244, -0.0104, 0.0993], ["O", "4e", 0.3741, 0.0863, 0.2808], ["O", "4e", 0.3904, 0.5946, 0.005], ["O", "4e", 0.4709, 0.6514, 0.3887]], "relaxed_in": "r²SCAN", "starting_structure": "a measured one from the Crystallography Open Database"}, "ground_state": {"method": "r²SCAN", "program": "our DFT code", "energy_above_hull_meV_per_atom": 0, "magnetic_order": "none"}, "notes_on_the_results": {"notes": ["Charges from +2 to −4 were calculated, in a supercell of 112 atoms whose images lie 13.6 Å apart. There, at one mean-value k-point, away from Γ, VASP relaxed 30 defect structures with PBEsol, and then, with r²SCAN, the best at each charge that the defect held. A relaxation stops, often at its first step in the second functional, once it is predicted to gain under 4 meV more in the first or 8 meV in the second, and that gain is counted. One that runs out of steps may have up to 50 meV left. The size correction (after Kumagai and Oba) uses a static permittivity of 14 to 22 by axis. Of three sites it is on the one that is lowest at a charge of +2, by 0.18 and 0.41 eV in PBEsol. Its other charges were started only there, and on another site its levels may differ. Of the five sites that Pb has, only three were calculated.", "The defect's levels aren't settled, since at a charge of −4 the whole cell rearranged. Started from the same rearrangement, the perfect supercell gains nothing that matters in PBEsol, so the rearrangement is the defect's own, and reaches too far for this cell.", "The study goes on without counting those runs of the defect, so none of the numbers below is settled. That leaves no calculated state at a charge of −4, though one there may be stable. It may lie far lower, so any formation energy below may be far too high, and any charge beyond those that were calculated is a guess. As the Fermi level rises through the gap, the defect's charge goes from +2 to +1, then −1, then −2. (+2/+1) lies 1.64 eV above the valence-band top and 1.81 eV below the conduction-band bottom. (+1/−1) lies 3.17 eV above the valence-band top and 0.27 eV below the conduction-band bottom. It takes more than one electron at once (negative U), and there the charge 0 lies 0.16 eV higher. (−1/−2) lies 3.42 eV above the valence-band top and 0.03 eV below the conduction-band bottom.", "At a charge of +2, it has 6 O at 2.22 to 2.46 Å, where Pb had 4 O at 2.33 to 2.43 Å, and one O atom has moved 1.4 Å towards the defect's site. At a charge of +1, with one unpaired electron and 97% of the atoms' spin on one Ce, it has 6 O at 2.33 to 2.50 Å, where Pb had 4 O at 2.33 to 2.43 Å, and 2 O atoms have moved 0.9 to 1.1 Å towards the defect's site. At a charge of −1, with one unpaired electron and 96% of the atoms' spin on one Ce, it has 6 O at 2.31 to 2.55 Å, where Pb had 4 O at 2.33 to 2.43 Å, and one O atom has moved 1.4 Å towards the defect's site. At a charge of −2, with two unpaired electrons and 66% of the atoms' spin on one Ce, it has 6 O at 2.28 to 2.61 Å, where Pb had 4 O at 2.33 to 2.43 Å, and one O atom has moved 1.4 Å towards the defect's site.", "Formation energy, not settled: 1.22 eV with the Fermi level in mid-gap (−2.14 eV at the valence-band top and 2.37 eV at the conduction-band bottom), under the conditions of growth that favour the defect most, with chemical potentials, counted from the elements at 0 K, of −6.92 eV for Ce and −0.38 eV for Pb, in equilibrium with solid CeO₂ from the Materials Project and solid PbS from the Materials Project. Where the energy is below zero, the defect would form until it had moved the Fermi level.", "At a charge of +2 the defect can capture an electron from the conduction-band bottom, which frees 1.81 eV. Its luminescence isn't settled, since its levels aren't, so these numbers are only for information. The atoms then move, by 3.6 amu^½ Å in mass-weighted distance, and give 0.79 eV to phonons, so the emission peaks at 1.01 eV. Of that relaxation, 0.24 eV is the correction for the cell's size, mostly for the ions' polarisation beyond it. The motion and its forces are only those within the cell. By the forces that set off that motion, the phonons' mean energy is 53 meV, and so the Huang–Rhys factor is 15. That makes the band 0.48 eV wide at half its height in the cold, and 0.55 eV at 300 K. The two states' parabolas cross 0.32 eV up, which is the classical barrier to capture without light. Any error in HSE06's gap passes into these energies.", "At a charge of −4 at least one starting structure didn't settle, or rearranged the whole cell, and is left out. Where Ce has a partly filled d or f shell, its levels are less sure, since r²SCAN misplaces such a shell. Spin–orbit coupling is left out, though it is strong in the f shell of Ce. That near the conduction-band bottom, and at so high a charge, (−1/−2) may not lie in the gap at all, given the error of the correction for the cell's size.", "These further numbers aren't settled. A state at a charge of −4 isn't counted, since the whole cell rearranged. If it is counted, then by r²SCAN's own states, at +2, +1, 0, −1, −2, −3 and −4, the uncounted state at a charge of −4 misses being stable by 0.62 eV.", "The remaining notes are on the crystal's structure and ground state.", "The ground state's band edges weren't searched for again with spin–orbit coupling, so its gap with that may be too wide."]}, "run_times": {"this_property": ["Our DFT code, r²SCAN single point, 2 runs (56 atoms): 18 s (8 k-points) and 55 s (40 k-points) on 16 vCPUs (Intel Xeon).", "Our DFT code, HSE06 single point with band energies (56 atoms, 6 k-points, bands at 1 k-point): 5.1 min on 32 vCPUs (Intel Xeon).", "Our DFT code, r²SCAN single point with band energies (56 atoms, 24 k-points, bands at 4 k-points): 36 s on 16 vCPUs (Intel Xeon).", "Our DFT code, r²SCAN DFPT Γ-point phonons, permittivity and Born charges with their ground state (56 atoms, 16 k-points, further k-points of its own for the field's response): 11 min on 16 vCPUs (Intel Xeon).", "pydefect, finite-size charge corrections, 38 runs: 1 to 4 s each on 4 vCPUs, summing to 83 s.", "Its runs, timed or not, include those on the perfect crystal, and any on an element, but not those behind its hull of competing phases."]}}